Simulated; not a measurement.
{"film": "porous organosilicate glass (SiCOH) with two methyl groups to three Si", "guest": "Pt", "charge": "0", "method": "Plane-wave PAW DFT in our DFT code, at Γ, in fixed periodic cells with one added atom of the guest. Many starts were proposed by a learned potential, and r²SCAN found every structure here, with a cutoff of 330 eV, coarse grids and a held total spin. Energies are single points at those structures, with a free spin and the program's search for lower electronic states, in r²SCAN, r²SCAN+rVV10 and PBEsol at 570 eV, and in HSE06 and DD-PBE0 at 510 eV. (The cutoffs are smooth, and the program's warnings quote their upper ends, 10% higher.) Another method may prefer another site, spin or path than r²SCAN's. DD-PBE0 is PBE0 with 1/ε∞ of exact exchange, here 0.54. A full shell with a wide gap was tested for a magnetic state only in r²SCAN. There is no spin–orbit coupling, and no thermal or zero-point term. A cell's highest filled and lowest empty Kohn–Sham levels are given where they lie at the guest, shifted for its images, which can put them outside the gap.", "cells": "The film is modelled by 5 periodic cells, with no surface, which were chosen from 12 for a low energy and a wide gap. Each was built from chosen groups, with no dangling bond, by Wooten, Winer and Weaire's bond switching on our own rough springs, at a chosen 1.12 g/cm³ and around a pore about 1 nm wide, so its chemistry is assumed, and a deposited film has more defects. The learned potential PET-MAD-S 1.6 then relaxed each, with or without a brief anneal, and kept whichever of 50 or more local disturbances lowered it, and r²SCAN+rVV10 relaxed it to zero stress. This record uses 3 of them.", "check_against_measurements": "This film and charge haven't been checked. In the method's main check, which it missed, singly charged ions' barriers in SiO₂ and As₂Se₃ were about a quarter too low. Six looser comparisons were from 56% too low to 31% too high, and four disputed or doubtful measurements were missed by factors of 2 to 9.", "known_errors": "Cells' barriers scatter by a median 21% of their mean. A missed chain leaves a barrier too high, and a missed site too low. Searched twice as hard from another seed, 11 barriers under 2.8 eV moved by a mean of 7% (37% at worst). Higher ones are usually too high: 11 moved by a mean of 12% (39% at worst), mostly downwards. The RPA, at r²SCAN's structures, differed from 113 full shells' barriers by a mean of 4%, and VASP's r²SCAN from 14 barriers by 1%. In cells four times as large, 9 barriers at charge +1 moved by a mean of 1.4%, and 3 other saddles weren't found again. Real films have rarer and deeper traps, and other defects, than a few small cells do.", "film_alone": {"atoms_in_a_cell": {"Si": 27, "C": 18, "O": 45, "H": 54}, "density_g_per_cm3": 1.29, "r²SCAN_permittivity_at_Γ_as_a_median_of_three_cells": {"static": 2.59, "optical": 1.85}, "gap_at_Γ_eV": {"r²SCAN": 6.39, "r²SCAN+rVV10": 6.26, "PBEsol": 5.65, "HSE06": 7.02, "DD-PBE0": 10.24}}, "definitions": "A cell's barrier is the highest top on the lowest chain of hops found that takes the guest from its lowest site to a site at least 10 Å away, and counts from the lowest site. The search, in r²SCAN, pulled the guest from the low sites in many directions, ran elastic bands between some of them, converged the saddles that mattered, and relaxed to both sides of each. The other methods were run only at the first site and r²SCAN's one or two highest tops, so they can miss their own highest. It's that atom's own barrier, with no field and no other defect. The charge is the whole cell's, and the barrier has no correction for its images. The film's strain energy is that of its atoms as they stand, with the guest taken away, over the untouched film. Its lasting change compares the last site with the first, each emptied and relaxed. Two of the film's atoms count as bonded up to 0.33 Å over their covalent radii's sum, unless both are Si, Ge, B or P and they share two or more N, O or C neighbours. A bond is listed as broken or made only if their distance also changes by over 0.5 Å, and a metal's contacts with metals, Si or Ge aren't listed.", "this_charge's_mean_energy_over_the_stablest_at_mid-gap_eV": {"r²SCAN": 0.0, "HSE06": 0.0}, "mean_barrier_eV": {"r²SCAN": 2.46, "r²SCAN+rVV10": 2.41, "PBEsol": 2.13, "HSE06": 2.41, "DD-PBE0": 2.38}, "methods_spread_percent_of_r²SCAN's": 13, "methods_agree_on_the_cells'_order": true, "rates": {"about": "log₁₀ of the rate a second of such a move, from each method's mean barrier, with an assumed prefactor of 10¹³ a second, no field, and the film and the charge unchanged. An error of 0.2 eV is 1.5 powers of ten at 400 °C.", "100 °C": {"r²SCAN": -20.2, "r²SCAN+rVV10": -19.5, "PBEsol": -15.8, "HSE06": -19.5, "DD-PBE0": -19.1, "r²SCAN's_slowest_and_fastest_cells": [-23.5, -14.6]}, "400 °C": {"r²SCAN": -5.4, "r²SCAN+rVV10": -5.0, "PBEsol": -2.9, "HSE06": -5.0, "DD-PBE0": -4.8, "r²SCAN's_slowest_and_fastest_cells": [-7.2, -2.3]}}, "by_cell": {"cell 1": {"search": "6 paths that a learned potential proposed, 226 pulls (27 of them drawing together atoms of the film that had lost a bond) and 21 bands met 208 sites and 24 converged saddles, in 16,906 force calls, of which the last 4,646 gained little or nothing.", "barrier_eV": {"r²SCAN": 2.62, "r²SCAN+rVV10": 2.59, "PBEsol": 2.37, "HSE06": 2.51, "DD-PBE0": 2.48}, "r²SCAN": {"lowest_site": {"film's_bonds_changed": {"broken": {"Si–C": 1}}, "neighbours_Å": "C 2.00, Si 2.21, O 2.39, O 2.52", "guest's_Bader_charge_e": -0.56, "cell's_moment_μB": 0, "highest_filled_level": {"over_the_film's_valence_edge_eV": 2.23, "share_on_the_guest": 0.86}, "film's_strain_energy_eV": 4.13, "atoms_within_3.6_Å_of_the_guest_xyz": "C -1.29 0.65 1.39; Si -0.78 1.63 -1.27; O 1.64 -1.24 -1.22; O 0.92 -2.07 1.10; H -1.81 -0.25 1.76; H -0.70 1.09 2.20; H -2.05 1.37 1.08; Si 1.38 -2.64 -0.37; O 0.02 1.67 -2.72; O -0.64 3.12 -0.61; O -2.34 1.49 -1.75; H -0.86 -3.12 -1.20"}, "highest_top": {"distance_from_the_lowest_site_Å": 7.8, "film's_bonds_changed_since_then": {"made": {"Si–C": 1}}, "neighbours_Å": "H 1.76, H 2.05", "guest's_Bader_charge_e": -0.09, "cell's_moment_μB": 0, "highest_filled_level": {"over_the_film's_valence_edge_eV": 2.37, "share_on_the_guest": 0.79}, "lowest_empty_level": {"over_the_film's_valence_edge_eV": 5.45, "share_on_the_guest": 0.4}, "film's_strain_energy_eV": 1.22, "atoms_within_3.6_Å_of_the_guest_xyz": "H 0.49 -1.42 0.93; H -1.04 0.76 -1.60; C 0.83 -2.04 -0.02; O 0.01 2.60 0.46; C -0.59 1.66 -2.08; Si 1.20 -1.64 -1.82; H -2.29 -1.63 -0.43; Si 0.64 2.60 -1.07; H 0.15 -2.89 0.04; H 1.78 -2.32 0.45; O 2.23 -0.38 -1.92; O -0.16 -1.54 -2.73; O 2.18 2.09 -1.03; Si 3.01 0.69 -0.98; O 3.19 0.29 0.60; H -0.17 1.31 -3.03; C -2.75 -1.70 -1.41; H -1.43 2.33 -2.26; H -3.09 -0.70 -1.69"}, "hops": [{"top_eV": 2.4, "top_is": "the highest point of a pull or a band, as no saddle converged", "neighbours_at_the_top_Å": "H 2.04, C 2.06, Si 2.39", "next_site_eV": 0.14, "neighbours_there_Å": "C 1.99, Si 2.20, O 2.32", "guest_moves_Å": 4.5, "film's_largest_move_Å": 2.1}, {"top_eV": 1.52, "neighbours_at_the_top_Å": "H 1.72, H 1.96, Si 2.38", "next_site_eV": 0.43, "neighbours_there_Å": "H 1.89, C 1.99, Si 2.23", "guest_moves_Å": 2.4, "film's_largest_move_Å": 2.2, "lesser_sites_passed": 2}, {"top_eV": 2.53, "top_is": "the highest point of a pull or a band, as no saddle converged", "neighbours_at_the_top_Å": "H 1.68, Si 2.47", "next_site_eV": 1.2, "neighbours_there_Å": "H 1.52, H 2.00, C 2.00", "guest_moves_Å": 1.8, "film's_largest_move_Å": 2.7, "lesser_sites_passed": 1}, {"top_eV": 2.62, "top_is": "the highest point of a pull or a band, as no saddle converged", "neighbours_at_the_top_Å": "H 1.76, H 2.05", "next_site_eV": 1.99, "neighbours_there_Å": "H 1.68, H 1.71", "guest_moves_Å": 2.3, "film's_largest_move_Å": 1.9, "lesser_sites_passed": 1}, {"top_eV": 2.37, "top_is": "the highest point of a pull or a band, as no saddle converged", "neighbours_at_the_top_Å": "H 1.72, H 1.79, Si 2.56, Si 2.72", "next_site_eV": 0.07, "neighbours_there_Å": "C 2.00, Si 2.19, O 2.35, O 2.56", "guest_moves_Å": 2.0, "film's_largest_move_Å": 1.7}, {"top_eV": 0.95, "top_is": "the highest point of a pull or a band, as no saddle converged", "neighbours_at_the_top_Å": "C 1.98, Si 2.23", "next_site_eV": 0.58, "neighbours_there_Å": "C 1.99, Si 2.21, O 2.43", "guest_moves_Å": 3.1, "film's_largest_move_Å": 2.2}], "film's_bonds_changed_at_the_end": {"broken": {"Si–C": 1}, "made": {"Si–C": 1}}, "lasting_change_in_the_film_eV": 0.0}}, "cell 2": {"search": "111 pulls and 2 bands met 102 sites and 14 converged saddles, in 5,892 force calls, of which the last 4,130 gained little or nothing.", "barrier_eV": {"r²SCAN": 2.7, "r²SCAN+rVV10": 2.61, "PBEsol": 2.36, "HSE06": 2.72, "DD-PBE0": 2.65}, "r²SCAN": {"lowest_site": {"film's_bonds_changed": {"broken": {"Si–C": 1}}, "neighbours_Å": "C 1.99, Si 2.21, O 2.30", "guest's_Bader_charge_e": -0.55, "cell's_moment_μB": 0, "highest_filled_level": {"over_the_film's_valence_edge_eV": 2.07, "share_on_the_guest": 0.81}, "lowest_empty_level": {"over_the_film's_valence_edge_eV": 5.93, "share_on_the_guest": 0.38}, "film's_strain_energy_eV": 4.06, "atoms_within_3.6_Å_of_the_guest_xyz": "C -0.06 -1.20 1.59; Si -1.75 -0.91 -0.98; O 0.19 1.36 -1.85; H 0.62 -0.77 2.34; H 2.22 -1.18 -0.35; H 0.31 -2.20 1.33; H -1.05 -1.30 2.04; O -2.08 0.11 -2.25; O -1.46 -2.38 -1.59; O -3.12 -1.03 -0.12; O 2.56 1.92 -0.95; Si -1.19 1.33 -2.82; Si 1.72 1.69 -2.31; C 3.16 -1.69 -0.08"}, "highest_top": {"distance_from_the_lowest_site_Å": 7.2, "film's_bonds_changed_since_then": {"made": {"Si–C": 1}}, "neighbours_Å": "H 1.98, O 2.11, O 2.44, Si 2.70", "guest's_Bader_charge_e": -0.12, "cell's_moment_μB": 0, "highest_filled_level": {"over_the_film's_valence_edge_eV": 2.51, "share_on_the_guest": 0.76}, "lowest_empty_level": {"over_the_film's_valence_edge_eV": 5.42, "share_on_the_guest": 0.38}, "film's_strain_energy_eV": 1.06, "atoms_within_3.6_Å_of_the_guest_xyz": "H 1.09 0.63 -1.53; O -0.07 -1.54 1.44; O -1.31 1.76 -1.06; Si 0.50 -2.43 0.12; H 1.05 0.88 2.15; C 0.86 -0.03 -2.42; Si -0.54 -1.27 -2.32; O -0.36 -2.53 -1.27; O -1.99 -0.51 -2.28; O 2.10 -2.24 -0.15; Si -2.58 0.82 -1.57; Si -1.41 -1.52 2.44; H 1.80 -0.54 -2.61; O 0.85 3.15 -0.54; H 0.65 0.68 -3.23; O -2.70 -1.39 1.47; Si -0.77 3.24 -0.58; H -1.20 0.83 3.07; O 3.52 0.01 0.14; C 1.82 1.01 2.92; O -3.55 0.37 -0.36"}, "hops": [{"top_eV": 1.04, "neighbours_at_the_top_Å": "C 2.05, C 2.19, Si 2.30, Si 2.38", "next_site_eV": 0.42, "neighbours_there_Å": "H 1.85, C 2.00, Si 2.24", "guest_moves_Å": 2.9, "film's_largest_move_Å": 2.9, "lesser_sites_passed": 4}, {"top_eV": 0.6, "neighbours_at_the_top_Å": "C 1.98, H 2.16, Si 2.24", "next_site_eV": 0.42, "neighbours_there_Å": "H 1.85, C 2.00, Si 2.24", "guest_moves_Å": 0.0, "film's_largest_move_Å": 1.8}, {"top_eV": 0.73, "neighbours_at_the_top_Å": "C 1.98, Si 2.23, H 2.26", "next_site_eV": 0.03, "neighbours_there_Å": "C 2.00, Si 2.21, O 2.36", "guest_moves_Å": 2.2, "film's_largest_move_Å": 1.8, "lesser_sites_passed": 1}, {"top_eV": 2.64, "neighbours_at_the_top_Å": "H 2.03, O 2.18, Si 2.33, Si 2.44", "next_site_eV": 2.43, "neighbours_there_Å": "H 1.69, O 2.14, Si 2.42, Si 2.60", "guest_moves_Å": 2.3, "film's_largest_move_Å": 3.0, "lesser_sites_passed": 2}, {"top_eV": 2.7, "neighbours_at_the_top_Å": "H 1.98, O 2.11, O 2.44, Si 2.70", "next_site_eV": 1.82, "neighbours_there_Å": "O 2.03, O 2.07", "guest_moves_Å": 1.3, "film's_largest_move_Å": 1.0}, {"top_eV": 2.63, "neighbours_at_the_top_Å": "H 1.96, O 2.09, O 2.47", "next_site_eV": 0.84, "neighbours_there_Å": "H 1.51, C 2.01, O 2.27, O 2.36", "guest_moves_Å": 2.7, "film's_largest_move_Å": 1.8, "lesser_sites_passed": 1}], "film's_bonds_changed_at_the_end": {"broken": {"C–H": 1}, "made": {"Si–C": 1}}, "lasting_change_in_the_film_eV": 0.1}}, "cell 3": {"search": "5 paths that a learned potential proposed, 300 pulls (29 of them drawing together atoms of the film that had lost a bond) and 14 bands met 187 sites and 26 converged saddles, in 16,870 force calls, of which the last 4,021 gained little or nothing.", "barrier_eV": {"r²SCAN": 2.05, "r²SCAN+rVV10": 2.02, "PBEsol": 1.67, "HSE06": 2.0, "DD-PBE0": 2.0}, "r²SCAN": {"lowest_site": {"film's_bonds_changed": {"broken": {"Si–C": 1}}, "neighbours_Å": "C 1.99, Si 2.19, O 2.32, O 2.60", "guest's_Bader_charge_e": -0.56, "cell's_moment_μB": 0, "highest_filled_level": {"over_the_film's_valence_edge_eV": 2.24, "share_on_the_guest": 0.84}, "film's_strain_energy_eV": 4.18, "atoms_within_3.6_Å_of_the_guest_xyz": "C -0.35 1.09 1.63; Si -1.83 -1.19 0.24; O 0.42 -1.05 -2.02; H 0.58 1.62 1.83; H -1.14 1.82 1.44; O 2.31 0.43 -1.11; H -0.61 0.51 2.52; O -1.92 -1.98 -1.22; Si 1.91 -0.47 -2.41; Si -1.11 -1.46 -2.53; O -1.79 -2.34 1.39; O -3.23 -0.37 0.43; H -2.20 0.73 -2.59; O 3.37 0.08 1.24"}, "highest_top": {"distance_from_the_lowest_site_Å": 3.7, "film's_bonds_changed_since_then": {"made": {"Si–C": 1}}, "neighbours_Å": "H 1.73, H 2.11, C 2.13, Si 2.42", "guest's_Bader_charge_e": -0.27, "cell's_moment_μB": 0, "highest_filled_level": {"over_the_film's_valence_edge_eV": 2.15, "share_on_the_guest": 0.76}, "film's_strain_energy_eV": 2.16, "atoms_within_3.6_Å_of_the_guest_xyz": "H -0.73 0.12 1.57; H 1.66 1.10 -0.70; C 1.57 0.26 -1.42; C -1.85 -0.24 1.49; Si 0.57 -1.52 -1.79; H -1.85 1.45 -1.23; H -2.48 0.61 1.22; H 1.42 0.71 -2.40; H 2.54 -0.24 -1.38; O -0.89 -1.37 -2.51; O 0.79 -2.82 -0.81; O 1.18 -2.24 1.78; Si -2.40 -1.85 0.72; H -1.92 -0.36 2.58; Si 0.36 -3.15 0.72; Si -2.37 -0.81 -2.12; O -1.24 -2.98 0.92; C -2.54 1.02 -1.97; H 1.78 0.60 2.80; O -2.87 -1.62 -0.80"}, "hops": [{"top_eV": 0.95, "top_is": "the highest point of a pull or a band, as no saddle converged", "neighbours_at_the_top_Å": "C 2.02, H 2.19, Si 2.23", "next_site_eV": 0.2, "neighbours_there_Å": "C 2.00, Si 2.22, O 2.37", "guest_moves_Å": 2.2, "film's_largest_move_Å": 2.4, "lesser_sites_passed": 1}, {"top_eV": 2.05, "neighbours_at_the_top_Å": "H 1.73, H 2.11, C 2.13, Si 2.42", "next_site_eV": 0.83, "neighbours_there_Å": "H 1.52, H 1.90, C 2.04, O 2.29", "guest_moves_Å": 2.5, "film's_largest_move_Å": 2.7, "lesser_sites_passed": 2}, {"top_eV": 1.45, "top_is": "the highest point of a pull or a band, as no saddle converged", "neighbours_at_the_top_Å": "H 1.54, H 1.91, C 1.98", "next_site_eV": 0.63, "neighbours_there_Å": "H 1.52, H 1.90, C 2.01, O 2.38, Si 2.65", "guest_moves_Å": 2.4, "film's_largest_move_Å": 2.3, "lesser_sites_passed": 2}, {"top_eV": 0.99, "neighbours_at_the_top_Å": "H 1.52, C 2.00, O 2.33", "next_site_eV": 0.69, "neighbours_there_Å": "H 1.52, C 2.02, H 2.14, O 2.35", "guest_moves_Å": 1.6, "film's_largest_move_Å": 2.7}, {"top_eV": 1.88, "top_is": "the highest point of a pull or a band, as no saddle converged", "neighbours_at_the_top_Å": "H 1.49, H 1.89, C 2.09", "next_site_eV": 0.14, "neighbours_there_Å": "C 2.00, Si 2.19, O 2.35", "guest_moves_Å": 3.6, "film's_largest_move_Å": 2.1, "lesser_sites_passed": 1}, {"top_eV": 1.16, "top_is": "the highest point of a pull or a band, as no saddle converged", "neighbours_at_the_top_Å": "C 1.97, Si 2.22", "next_site_eV": 0.54, "neighbours_there_Å": "C 1.99, H 2.09, Si 2.21", "guest_moves_Å": 3.1, "film's_largest_move_Å": 2.3, "lesser_sites_passed": 1}], "film's_bonds_changed_at_the_end": {"broken": {"Si–C": 1}, "made": {"Si–C": 1}}, "lasting_change_in_the_film_eV": 0.0}}}, "doubts": ["Some of these results are doubtful; see the notes after them."], "notes_on_the_results": {"doubts": ["The highest top in cell 1 is the highest point of a pull or a band, as no saddle converged, so it's rough.", "In the single step over the highest top in cell 1, one of the film's atoms moves 1.6 Å, and the guest only 0.5 Å. That may be what frees the guest, or a lower chain may avoid it."]}, "run_times": ["further relaxations at one charge, in r²SCAN at the searches' cutoff, in our DFT code, 3 runs (145 atoms): 122 to 125 s each on one H100.", "a stretch of the search for hops, in r²SCAN at the searches' cutoff, in our DFT code, 5 runs (145 atoms): 464 to 1,667 s each on one H100.", "searches for saddles and their ends with a learned potential, and not DFT, 4 runs (145 atoms): 888 to 1,090 s each on one shared H100.", "saddles from proposed paths, in r²SCAN at the searches' cutoff, in our DFT code, 2 runs (145 atoms): 195 to 249 s each on one H100.", "bands that could complete a lower chain, in r²SCAN at the searches' cutoff, in our DFT code (145 atoms): 78 s on one H100.", "single points in r²SCAN, with the search for lower states, in our DFT code, 10 runs (144 to 145 atoms): 109 to 767 s each on 8 vCPUs (AMD EPYC 9755).", "single points in r²SCAN, then r²SCAN+rVV10, then PBEsol, with the search for lower states, in our DFT code, 9 runs (145 atoms): 224 to 401 s each on 8 vCPUs (AMD EPYC 9755).", "single points in HSE06, then DD-PBE0, with the search for lower states, in our DFT code, 9 runs (145 atoms): 36 to 57 s each on one H100.", "relaxations of the film with the guest taken out, in r²SCAN at the searches' cutoff, in our DFT code, 3 runs (144 atoms): 281 to 574 s each on 4 vCPUs (AMD EPYC 9755)."]}